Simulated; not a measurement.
{"formula": "La8AgAl2", "space_group": "Immm", "property": "optical response and colour of a metal", "method": {"name": "r²SCAN", "program": "dft", "known_error": "In our tests on 21 metals, its reflectance near 633 nm missed the measured one by 4 percentage points in the median, but by 19 to 28 in copper, TiN and AuAl₂, and in an earlier test by 38 in VN."}, "notes": ["The spectrum is that of independent particles, without local fields or spin–orbit coupling. The free electrons' damping isn't calculated, but taken as 0.1 eV. The transitions between bands are smeared by 0.1 eV, and their lifetimes, which would smooth peaks and dips, are left out.", "A reflectance is a flat surface's at normal incidence, and the colour is that of its mirror reflection in daylight. They and ε are means over polarisations. The film is free-standing and has that mean ε, and the sunlight is AM1.5G. The sphere is far smaller than the wavelength, and a value for a range is a mean over photon energy.", "r²SCAN misplaces the f levels of La, so the transitions from or to them are unreliable.", "The lowest plasmon is taken as the first energy at which ε₁ rises through zero with an ε₂ under 2, or under 5 if that zero is sharp. The strongest peak of energy loss can lie far higher. Over 8 eV ε₁ often grazes zero, so the plasmon can be many eV wide, and another zero could have counted. Its energy hasn't been tested against measurement."], "structure": {"cell": {"a": 5.158, "b": 9.04, "c": 14.784}, "sites": [["La", "4g", 0, 0.339, 0], ["La", "4i", 0, 0, 0.1431], ["La", "8l", 0, 0.218, 0.3468], ["Ag", "2b", 0, 0.5, 0.5], ["Al", "4j", 0.5, 0, 0.2977]], "relaxed_in": "r²SCAN", "starting_structure": "a calculated one from the Alexandria database"}, "values": {"unscreened_plasma_energy_of_free_electrons_eV": 2.52, "least_unscreened_plasma_energy_over_polarisations_eV": 2.3, "polarisation_of_plasmon_and_onset": "along b", "lowest_plasmon_eV": 11.14, "interband_onset_eV": null, "reflectance_percent": {"450 nm": 65, "550 nm": 69, "633 nm": 67, "650 nm": 67}, "permittivity_at_633_nm": {"ε1": -12, "ε2": 24}, "interband_ε2": {"0.5 eV": 96, "0.75 eV": 61, "1 eV": 49, "1.25 eV": 42, "1.5 eV": 37, "2 eV": 23, "3 eV": 8.7, "5 eV": 4.6}, "plasmonic_quality_−ε1/ε2_at_633_nm": 0.49, "colour_CIELAB": {"L*": 86, "a*": -2, "b*": 2, "C*": 3}, "sunlight_absorbed_by_an_opaque_piece_percent": 32, "daylight_through_a_10_nm_film_percent": 20, "width_of_hyperbolic_range_eV": 0.0, "absorption_of_a_small_sphere_in_water_um2_per_um3": {"400 to 700 nm": 16, "700 to 1350 nm": 3.7}, "mean_interband_ε2_from_800_to_2500_nm": 53}, "ground_state": {"method": "r²SCAN", "program": "dft", "energy_above_hull_meV_per_atom": 83, "magnetic_order": "none"}, "notes_on_the_results": {"notes": ["The free electrons' plasma energy is 2.52 eV (2.6 along a, 2.7 along b and 2.3 along c). The plasmon is given for light polarised along b, where the crystal conducts best. With the transitions between bands, the lowest plasmon lies at 11.14 eV, where that polarisation's ε₁ rises through zero and ε₂, with the free electrons' part, is 0.44.", "For light polarised along b, the ε₂ of the transitions between bands is already over 1 at 0.3 eV, the lowest energy that is looked at, so no onset is given. A clear window, in which it stays under 1 just above the plasmon, is looked for only where the plasmon lies under 5 eV.", "At 633 nm, depending on the polarisation, it reflects 67% along a, 70% along b and 65% along c, a contrast of 4 points by the unrounded values.", "The absorption of a small sphere of it in water has no strong, clear peak between 0.5 and 5 eV, but rises to 116 μm² per μm³ by 5 eV. The sphere's plasmon needs ε₁ near −3.5 and a small ε₂.", "From 1.24 eV to 1.35 eV, ε₁ is negative for one polarisation and positive for another. But to count as hyperbolic it has to be larger in size than ε₂ in both, and no such range is 0.05 eV wide. Within that stretch it comes nearest at 1.28 eV, where ε is 0.49 + 36i along a, −11 + 45i along b and −6.0 + 44i along c."]}, "run_times": {"this_property": ["r²SCAN single point with independent-particle optics (11 atoms, 189 k-points, 247 bands, k·p interpolation between the k-points): 6.3 min on 4 vCPUs (Intel Xeon)."]}}